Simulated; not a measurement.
{"formula": "KTl2OsBr8", "space_group": "P2/m", "property": "Mössbauer parameters", "of": {"nucleus": "189Os"}, "method": {"name": "r²SCAN+rVV10", "program": "dft", "known_error": "These runs use the DFT code's usual PAW data, as the ground state did."}, "notes": ["The parameters are for atoms at rest. Velocities are for the γ ray of 36.2 keV. The coupling is eQVzz, for the ground level's tabulated quadrupole moment Q of +860 mb (Stone, IAEA, INDC(NDS)-0833, 2021).", "The hyperfine field rests on the calculated magnetic order, leaves out its orbital and dipolar parts, which can be as large, and isn't given as a value. It has hardly been tested at this nucleus, and may be several times off.", "The isomer shift is against a source of ¹⁸⁹Ir, from the density at the nucleus by a straight line that is fitted to the measured shifts of 5 sites. So few sites, none of them in an alloy, make the known error itself unsure, and three of them are complex ions, which we calculated in salts of our own choice. We haven't compared this nucleus's calculated couplings with measured ones.", "Spin–orbit coupling is left out, which can move the gradients at and beside Tl and Os. In our tests it moved some heavy elements' by next to nothing, and Bi's in Bi₂Se₃ by over half.", "The gradients are those of the magnetic state, whose order, uneven filling of the orbitals or slight distortion can give a site a gradient or an asymmetry that the structure's symmetry forbids.", "The gradient at Os depends on how its open d shell is filled, which spin–orbit coupling, left out here, can change. In our tests on four salts of Fe with nearly degenerate d orbitals, the splittings were mostly 1.6 to 3 times too large.", "The remaining notes are on the crystal's structure and ground state.", "Without a U, the gap in r²SCAN+rVV10 of a compound with moments on an open d shell can be several times too narrow.", "The magnetic orders were compared without spin–orbit coupling, which is strong on Os, and can change which is lowest.", "r²SCAN+rVV10 can choose the wrong magnetic order, or give one to a crystal that really has none."], "caution": "The crystal's structure or ground state is in some doubt; see the notes after the results.", "structure": {"cell": {"a": 6.122, "b": 9.259, "c": 7.519, "beta": 112.85}, "sites": [["K", "1a", 0, 0, 0], ["Tl", "2k", 0, 0.2408, 0.5], ["Os", "1b", 0, 0.5, 0], ["Br", "2m", 0.3213, 0, 0.7258], ["Br", "2n", 0.2356, 0.5, 0.7998], ["Br", "4o", 0.2608, 0.3105, 0.2109]], "relaxed_in": "r²SCAN+rVV10", "starting_structure": "a calculated one from the Alexandria database"}, "values": {"sites": {"Os": {"isomer_shift_mm_per_s": 0.78, "quadrupole_coupling_mm_per_s": -13.08, "Vzz_1e21_V_per_m2": -18.4, "asymmetry": 0.08, "Vzz_axis": "towards a neighbouring Br", "contact_hyperfine_field_T": null}}}, "ground_state": {"method": "r²SCAN+rVV10", "program": "dft", "energy_above_hull_meV_per_atom": 76, "magnetic_order": "antiferromagnetic"}, "notes_on_the_results": {"notes": ["At Os the calculation gives a contact hyperfine field of size 39.5 T.", "By Löwdin's projections in the DFT code, Os's d orbitals hold 6.49 electrons, and dxy + dx²−y² − (dxz + dyz)/2 − dz² is −0.26, with z along the axis of Vzz. These counts move charge from anions to cations, so they compare only between sites with like neighbours, and to about 0.03 electron. A positive imbalance makes Vzz more positive, but uneven p orbitals, which aren't counted, often outweigh it.", "The remaining notes are on the crystal's structure and ground state.", "The crystal's strongest bonds, judged by their lengths, formed layers before its relaxation, and now form a three-dimensional network."]}, "run_times": {"this_property": ["r²SCAN+rVV10 single point with electric field gradients (24 atoms, 270 k-points, spin-polarised): 2.4 min on 16 vCPUs (Intel Xeon).", "r²SCAN+rVV10 single point with electric field gradients on a coarser k-mesh as a check (24 atoms, 128 k-points, spin-polarised): 2.7 min on 16 vCPUs (Intel Xeon).", "r²SCAN+rVV10 single point (24 atoms, 144 k-points, spin-polarised): 2.5 min on 16 vCPUs (Intel Xeon).", "Together these used 2.0 vCPU-hours."]}}